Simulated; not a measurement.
{"formula": "KBr", "space_group": "Fm-3m", "property": "the electronic permittivity and Born charges in a chosen functional, on the same structure", "method": {"name": "the electrons' response, starting from the crystal as relaxed in r²SCAN+rVV10", "program": "our DFT code", "settings": {"functional": "r2scan"}, "run_in": "r²SCAN", "as_run": ["Our DFT code calculated the response to a field by perturbation theory in r²SCAN, on the structure from r²SCAN+rVV10."], "by_quantity": ["birefringence: r²SCAN, on the structure from r²SCAN+rVV10, of the electrons alone, at long wavelengths; in size", "electronic permittivity: r²SCAN, on the structure from r²SCAN+rVV10", "refractive index: r²SCAN, on the structure from r²SCAN+rVV10, of the electrons alone, at long wavelengths"], "in_general": "Perturbation theory in the chosen functional, with no U, gives the electrons' response to a uniform field, with local fields and exchange and correlation. The structure and magnetic order stay the ground state's, so a difference between functionals is the electrons' alone. Against about 20 crystals' measurements, the mean permittivity in PBEsol was typically 10% high, in r²SCAN 4% high and in HSE06 2% off, more at narrow gaps. Our DFT code, or in a repeat VASP, gives the permittivity and the Born charges, and our own scripts impose the crystal's symmetry and the charges' sum rule, and take square roots for the indices."}, "notes": ["Our DFT code calculated the response to a field by perturbation theory in r²SCAN, on the structure from r²SCAN+rVV10."], "values": {"electronic_permittivity_in_r²SCAN": 2.48, "refractive_index_in_r²SCAN": 1.575, "birefringence_in_r²SCAN": 0}, "structure": {"cell": {"a": 6.54}, "sites": [["K", "4a", 0, 0, 0], ["Br", "4b", 0.5, 0.5, 0.5]], "relaxed_in": "r²SCAN+rVV10", "starting_structure": "a measured one from the Crystallography Open Database"}, "notes_on_the_results": {"notes": ["Electronic permittivity ε∞, with the ions held: 2.48. Well below the gap and above the vibrations, the mean gives a refractive index of 1.575.", "Born charges in e, as means over directions: K +1.10, Br −1.10."]}, "run_times": {"this_calculation": ["Our DFT code, r²SCAN single point (2 atoms, 5×5×5 k-mesh): 1 s on 4 vCPUs (Intel Xeon).", "Our DFT code, r²SCAN DFPT permittivity and Born charges with their ground state (2 atoms, 5×5×5 k-mesh, 6×6×6 k-mesh for the field's response in a reduced basis): 12 s on 4 vCPUs (Intel Xeon).", "Together these used 52 vCPU-seconds."]}}